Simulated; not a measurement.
{"formula": "C10H16MoN6", "space_group": "P-1", "property": "orbital make-up of the electronic states", "method": {"name": "r²SCAN+rVV10, with Löwdin's projections of the states", "program": "our DFT code", "known_error": "In our tests on 61 crystals, our DFT code and VASP agreed within 0.05 eV on a centre and 1 point on a share nine times in ten, but another choice of orbitals often changes a share by 10 to 60% of itself, and typically moves a centre by 0.1 eV, or by 0.3 for an early metal's d and 0.7 for a metal's p."}, "notes": ["Our DFT code projects the states on free atoms' orbitals, made orthogonal by Löwdin's method, and our own script averages over energy, so counts and shares are approximate.", "A shell's centre is the mean energy of the middle 80% of its filled states, over all its element's atoms, and its marks are the means around their 10% and 90% points. Its count includes its share of the bonds, so a formally empty shell has one too.", "Energies are from the valence-band top, and states are counted down to −12 eV. A shell may have gaps between its marks, so its centre is a mean and needn't be a level. Weight in a distant band can pull a mark far out, and the centre too.", "The shares of the highest filled and the lowest empty state are means over any states that are degenerate with them. Those within 0.3 eV can differ, since a flatter band nearby can outweigh that state.", "The rest of the states lies in shells that aren't named, such as most elements' outer s, or in no orbital, as between the atoms. Most metals' empty p shells aren't projected on, so their neighbours' counts and shares take in part of that weight."], "caution": "Some of these results are doubtful; see the notes after them.", "values": {"filled_shells": {"Mo 4d": {"electrons_per_atom": 4.7, "centre_eV": -2.8, "lower_mark_eV": -6.4, "upper_mark_eV": -0.5}, "C 2p": {"electrons_per_atom": 2.5, "centre_eV": -7.55, "lower_mark_eV": -10.2, "upper_mark_eV": -5.3}, "N 2p": {"electrons_per_atom": 3.4, "centre_eV": -5.71, "lower_mark_eV": -9.9, "upper_mark_eV": -2.2}, "H 1s": {"electrons_per_atom": 0.6, "centre_eV": -7.18, "lower_mark_eV": -9.7, "upper_mark_eV": -3.7}}, "shares_within_0.3_eV_of_the_valence_band_top_percent": {"Mo 4d": 69, "C 2p": 15, "N 2p": 11, "H 1s": 2, "the rest": 2}, "shares_within_0.3_eV_of_the_conduction_band_bottom_percent": {"Mo 4d": 64, "N 2p": 9, "H 1s": 7, "C 2p": 4, "the rest": 16}, "shares_of_the_highest_filled_state_percent": {"Mo 4d": 67, "C 2p": 16, "N 2p": 13, "H 1s": 2, "the rest": 3}, "shares_of_the_lowest_empty_state_percent": {"Mo 4d": 56, "H 1s": 9, "C 2p": 5, "N 2p": 5, "the rest": 25}}, "structure": {"cell": {"a": 7.182, "b": 8.2, "c": 10.488, "alpha": 106.12, "beta": 104.76, "gamma": 99.05}, "sites": [["Mo", "2i", 0.1252, 0.004, 0.465], ["C", "2i", 0.0262, 0.2319, 0.8814], ["C", "2i", 0.0227, 0.5967, 0.7443], ["C", "2i", 0.1147, 0.2779, 0.2721], ["C", "2i", 0.1148, 0.7705, 0.6276], ["C", "2i", 0.2326, 0.2286, 0.7556], ["C", "2i", 0.2408, 0.2626, 0.9776], ["C", "2i", 0.3343, 0.6072, 0.6592], ["C", "2i", 0.4001, 0.7425, 0.5916], ["C", "2i", 0.4554, 0.7347, 0.1088], ["C", "2i", 0.4639, 0.7563, 0.2616], ["N", "2i", 0.0415, 0.1817, 0.7396], ["N", "2i", 0.0615, 0.2019, 0.3731], ["N", "2i", 0.1951, 0.6877, 0.7197], ["N", "2i", 0.2224, 0.8078, 0.5498], ["N", "2i", 0.323, 0.1899, 0.6604], ["N", "2i", 0.3571, 0.3122, 0.893], ["H", "2i", 0.0435, 0.5342, 0.3347], ["H", "2i", 0.0261, 0.6475, 0.0946], ["H", "2i", 0.0602, 0.5838, 0.848], ["H", "2i", 0.0789, 0.8697, 0.1059], ["H", "2i", 0.0867, 0.1748, 0.1716], ["H", "2i", 0.2712, 0.3469, 0.3095], ["H", "2i", 0.2677, 0.1409, 0.9959], ["H", "2i", 0.2751, 0.3648, 0.0784], ["H", "2i", 0.2593, 0.4776, 0.5801], ["H", "2i", 0.3287, 0.634, 0.031], ["H", "2i", 0.3865, 0.8533, 0.3028], ["H", "2i", 0.3928, 0.632, 0.2695], ["H", "2i", 0.4499, 0.6852, 0.5029], ["H", "2i", 0.4558, 0.5936, 0.7392], ["H", "2i", 0.4552, 0.8599, 0.0887], ["H", "2i", 0.4759, 0.1501, 0.3311]], "relaxed_in": "r²SCAN+rVV10", "starting_structure": "a measured one from the Crystallography Open Database"}, "ground_state": {"method": "r²SCAN+rVV10", "program": "our DFT code", "energy_above_hull_meV_per_atom": 215, "magnetic_order": "none"}, "notes_on_the_results": {"notes": ["What a shell has below the lowest energy that is counted, as in the 2s bands of N, O and F, is left out, so its count can be short. That limit may run through a band here, so the marks and centres of C 2p may depend on it.", "The remaining notes are on the crystal's structure and ground state.", "In our tests on crystals of molecules, so narrow a gap in r²SCAN+rVV10 was typically 25 to 40% narrower than HSE06's."]}, "run_times": {"this_property": ["Our DFT code, r²SCAN+rVV10 single point with density of states (66 atoms, 48 k-points, 432-point k-mesh for the density of states): 1.9 min on 16 vCPUs (AMD EPYC)."]}}